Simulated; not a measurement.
{"formula": "HgSe", "space_group": "P3_221", "property": "point defect", "of": {"defect": "Co on Hg's site"}, "method": {"name": "HSE06 supercell at one k-point, with the atoms held where r²SCAN+rVV10 left them after a search in PBEsol, and corrected for its size", "program": "VASP 6.6.1, with our DFT code for the band gap and the permittivities, and pydefect 0.10.1 for the correction", "known_error": "Twelve levels of V to Ni in five semiconductors, none an oxide or halide, lay 0.2 eV too near the valence band on average and up to 0.75."}, "notes": ["Charges from +3 to −3 were calculated, in a supercell of 54 atoms whose images lie 12.3 Å apart. There, at one mean-value k-point, away from Γ, VASP relaxed 44 defect structures with PBEsol, and then, with r²SCAN+rVV10, the best at each charge that the defect held. A relaxation stops, often at its first step in the second functional, once it is predicted to gain under 4 meV more in the first or 8 meV in the second, and that gain is counted. One that runs out of steps may have up to 50 meV left. The size correction (after Kumagai and Oba) uses a static permittivity of 20 to 29 by axis.", "Where Co has a partly filled d or f shell, its levels are less sure, since its structures and spins come from semilocal functionals, and a hybrid too can misplace such a shell.", "Only the nearest neighbours are listed, so longer bonds may be left out.", "The remaining notes are on the crystal's structure and ground state.", "Without spin–orbit coupling, a narrow gap in r²SCAN+rVV10 of a compound of Sb, Te, Hg or Tl can be too wide as well as too narrow."], "caution": "Some of these results are doubtful; see the notes after them.", "structure": {"cell": {"a": 4.299, "c": 9.793}, "sites": [["Hg", "3a", 0.3041, 0, "2/3"], ["Se", "3b", 0.4857, 0, "1/6"]], "relaxed_in": "r²SCAN+rVV10", "starting_structure": "a calculated one from the Materials Project"}, "values": {"host_band_gap_eV": 1.42, "stable_charges": [0], "transition_levels": []}, "ground_state": {"method": "r²SCAN+rVV10", "program": "our DFT code", "energy_above_hull_meV_per_atom": 0, "magnetic_order": "none"}, "notes_on_the_results": {"notes": ["VASP then ran HSE06 on five of the defect's structures and on the perfect cell, with the atoms held. Those are the states that were stable in r²SCAN or might become so, with any other spin that lay lowest in PBEsol but that neither of the two could hold, and the hybrid hasn't tested any other charge. The valence-band top is the perfect cell's highest level, moved by r²SCAN's step from its k-point to the true top, and the gap of 1.4 eV is HSE06's by our DFT code. These values leave out spin–orbit coupling, which narrows the ground state's gap by 0.02 eV.", "The defect is neutral at every Fermi level, with no level found in the gap. No positive state was found to be stable in the gap (though the crossing (+1/0) lies only 0.08 eV inside the valence band). No negative state was found to be stable in the gap (though the crossing (0/−1) lies only 0.33 eV inside the conduction band).", "Counting from the valence-band top, the study from r²SCAN+rVV10's energies, in the same gap, has (+1/0) at 0.15 eV; (0/−1) at 1.38 eV.", "At a charge of 0, with three unpaired electrons and 92% of the atoms' spin on one Co, it has 4 Se at 2.38 to 2.50 Å, where Hg had 2 Se at 2.52 Å, and lies 0.4 Å off the site.", "In HSE06 some of the charge is in a band at a charge of −3, so that state is left out.", "In r²SCAN another spin lay about as low at a charge of +1. The hybrid may not have been run with that spin, so such a charge may be more stable than it seems here."]}, "run_times": {"this_property": ["Our DFT code, r²SCAN single point, 2 runs (6 atoms): 6 s (81 k-points) and 8 s (243 k-points) on 4 vCPUs.", "Our DFT code, r²SCAN single point with band energies, 5 runs (6 atoms): from 3 s (81 k-points, bands at 19 k-points) to 16 s (81 k-points, bands at 69 k-points) on 4 vCPUs, summing to 39 s.", "Our DFT code, HSE06 single point with band energies (6 atoms, 144 k-points, bands at 2 k-points): 47 s on 16 vCPUs (AMD EPYC).", "Our DFT code, r²SCAN DFPT Γ-point phonons, permittivity and Born charges with their ground state (6 atoms, 196 k-points, further k-points of its own for the field's response): 79 s on 4 vCPUs (AMD EPYC 9R45).", "pydefect, finite-size charge corrections, 51 runs: 2 s each on 4 vCPUs, summing to 1.7 min.", "Its runs, timed or not, include those on the perfect crystal, and the semilocal search for the defect's structures."]}}